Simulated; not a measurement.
{"property": "binding of a point defect to a dislocation", "host": "GaSb", "host_structure": "zinc-blende", "dislocation": "30° Shockley partial", "burgers_vector": "1/6⟨112⟩, 2.50 Å long", "line": "⟨110⟩", "glide_plane": "{111}", "core": "Sb core", "form": "glide set, with its core atoms paired along the line", "defect": "P in place of Sb", "series": ["Substitutes for Sb, and its vacancy, at the 30° Shockley partial (Sb core) in GaSb, by defect", "P in place of Sb at the dislocations of GaSb, by dislocation"], "definition": "The defect's energy in the perfect crystal less that at its best place found at the core, each over the same cell without it, so that a positive value means attraction. The defect is defined by the atoms added and removed, and may take any shape. The main value has the Fermi level at the middle of each method's own gap, and on each side the charge that HSE06 makes stable there, among those found. The cores' own bands keep their filling.", "cell": "A periodic cell of 576 atoms, 17.3 Å long along the line, has two straight dislocations of opposite sign, joined by a ribbon of intrinsic stacking fault. Each lies 21 Å from the nearest other, and the cell was strained to cancel its mean stress, except along the line. The two cores are chemically unlike, and can carry opposite charges, which shifts each one's electrostatic potential. One dislocation takes the defect.", "method": "Plane-wave PAW DFT in our DFT code, at 0 K, with no vibrations or spin–orbit coupling. Every run has a cutoff of 330 eV (the middle of its fade, and below the program's default for many elements), with our DFT code's larger frozen core for Sb, and Gaussian smearing of 0.01 eV. r²SCAN relaxed the structures, at its own lattice. The values in HSE06 and a dielectric-dependent r²SCAN hybrid (6.4% exact exchange, which is 1/ε∞ in r²SCAN) are single points on those. Each supercell's energy follows our DFT code's search for lower electronic states, magnetic ones included. The reference is a perfect supercell of 576 atoms with the same length along the line. Forces are under 0.02 eV/Å, at the k-point (¼, ¼, ¼). Charged cells have Kumagai and Oba's correction, with r²SCAN's static permittivity (a mean of 16.8), and the two cells are aligned by the potential at the atoms farthest from the cores. A charge counts only where our own test finds its carriers bound to the defect, and not spread through the cell or along a core. A carrier that only a hybrid's own relaxation would trap is missed.", "search": "At the core the learned potential PET-MAD made 64 relaxations, from unlike sites and from random leaps. At each charge of the main search another learned potential relaxed 44 starts. DFT relaxed 16 structures: the lowest of those and some sites picked for their strain or bonding, and at other charges its own lowest and some with a bond opened. The perfect crystal was searched likewise, with 3 in DFT.", "known_errors": "This kind of calculation missed its small check against measurements. In Si, r²SCAN binds neutral O 44% and neutral B 90% more strongly than measured, and neutral Au 53% more weakly, though measurements average over sites. A weaker check of sites, mostly against images of nitride alloys, passed with 9 of 10: in eight cases in GaN, AlN and diamond (four from one experiment) r²SCAN puts the solute on the observed side of the core, as its size alone would, and in GaN it picks the dislocation that gathers more Al, but not the one that gathers more Mg. Binding energies in other hosts, and the charge levels, are unchecked. In 15 repeats, a cell with 1.8 times the atoms changed r²SCAN's binding by 0.025 eV (3%) on average, and by up to 0.08 eV (20%) for a charged dopant in GaAs. In 5, a longer line changed it by 0.016 eV (1%) on average. In 29 random cases, two searches from different seeds, one twice as wide and neither with exchanges of atoms, gave main values within 0.05 eV in 25. For a vacancy and an interstitial in SiC they differed by 0.6 and 0.7 eV (19 and 66%). In 6 cases the energy at some charge differed by over 0.1 eV, so the other charges and the levels are less sure. On 67 bindings in 14 semiconductors, r²SCAN in VASP differed by 0.024 eV (2%) on average, and at most by 0.18 eV (43%), for Cu in InP. That leaves out five in which VASP ended in another spin state, and those in which it gave no value. In 58 tests of r²SCAN, PBEsol and RPBE on small cells, these settings gave forces within 0.5% of those at 600 eV with the default cores.", "doubts": ["Some of these results are doubtful; see the notes after them."], "charge": {"at_the_core": 0, "in_the_perfect_crystal": 0}, "binding_energy_eV": {"r²SCAN": 0.27, "HSE06": 0.28, "dielectric-dependent r²SCAN hybrid": 0.28}, "agreement": "All find attraction. They span 0.01 eV, or 4% of their mean size.", "by_charge": {"+2": {"r²SCAN at the core": "leaves holes in a band", "r²SCAN in the perfect crystal": "leaves holes in a band"}, "0": {"r²SCAN at the core": "4 Ga at 2.39–2.43 Å, 0.0 μB", "r²SCAN in the perfect crystal": "4 Ga at 2.43–2.44 Å, 0.0 μB", "binding_eV": {"r²SCAN": 0.27, "HSE06": 0.28}}, "−2": {"r²SCAN at the core": "3 Ga at 2.34–2.37 Å, 0.0 μB, but not stable while the clean core is neutral, so the core itself may hold these carriers", "r²SCAN in the perfect crystal": "leaves electrons in a band"}}, "charge_levels": {"about": "Transitions between the charges that count, in eV above the perfect crystal's valence edge, so with no shallow, hydrogen-like ones. HSE06 has only the charges that r²SCAN makes stable in or near its gap, at the core or in the crystal. The core's are given only within the window in which the clean core stays neutral, as judged by the clean array's bands and by opening a bond to trap two carriers.", "r²SCAN": {"crystal's_gap": 0.42, "in_the_perfect_crystal": "none found", "window": [0.09, 0.36], "at_the_core": "none found", "binding_eV_with_the_Fermi_level_at_the_window's_ends": [0.27, 0.27]}, "HSE06": {"crystal's_gap": 0.78, "in_the_perfect_crystal": "none found", "window": [0.1, 0.65], "at_the_core": "none found", "binding_eV_with_the_Fermi_level_at_the_window's_ends": [0.28, 0.28]}}, "by_place": {"about": "r²SCAN's binding at each unlike place that it relaxed, with the charge 0 there and in the perfect crystal. It leaves out 1 where the defect didn't hold that charge or the other dislocation changed, which may be lower.", "columns": ["x from the core's middle (Å)", "y", "the clean site's volume (% over the crystal's)", "nearest atoms", "binding (eV)"], "rows": [[1.1, -4.7, -4.3, "4 Ga at 2.39–2.43 Å", 0.27], [-2.6, -4.6, -2.5, "4 Ga at 2.40–2.46 Å", 0.15], [3.5, -1.0, -3.4, "4 Ga at 2.39–2.46 Å", 0.13], [10.6, 9.6, 0.1, "4 Ga at 2.43–2.44 Å", -0.01, "between the dislocations"], [-0.1, -1.2, 8.7, "3 Ga + 1 Sb at 2.40–2.68 Å", -0.18], [-0.2, -1.2, 8.0, "3 Ga + 1 Sb at 2.40–2.67 Å", -0.18]]}, "structures_in_r²SCAN": {"about": "Of the main states. Atoms are given in Å from the guest, with z along the line, and at the core y normal to {111}. The crystal's nearest neighbours are 2.66 Å apart. A Löwdin charge depends on its basis, and suits only a comparison of the two places.", "clean_core": {"period_ang": 8.67, "in_8.67_ang_of_line": {"rings_of_3_4_5_or_7_atoms": {"5": 3}, "atoms_without_their_four_usual_neighbours": {"Sb bonded to 3 Ga and 1 Sb": 2}}, "shortest_and_longest_bonds_ang": {"Ga–Sb": [2.61, 2.76], "Sb–Sb": [2.93, 2.93]}, "least_and_greatest_bond_angle_deg": [92, 123]}, "at_the_core": {"ang_from_the_core's_middle": 4.8, "side": "the extra half-plane's (compressed)", "clean_site's_Voronoi_volume_percent_over_the_crystal's": -4.3, "clean_site's_neighbours": {"Ga": 4}, "electron's_potential_energy_at_the_clean_site_over_the_far_atoms'_eV": -0.01, "nearest_atoms": "4 Ga at 2.39–2.43 Å", "ang_off_its_site": 0.04, "host_atoms_that_moved_over_0.3_bonds": 0, "Lowdin_charge_e": -0.04, "moment_added_to_the_cell_muB": 0.0, "atoms": ["P 0.00 0.00 0.00", "Ga -1.21 0.84 -1.88", "Ga -0.01 -2.39 0.00", "Ga 2.22 0.94 -0.18", "Ga -1.17 0.84 1.95", "Sb -1.22 3.47 1.49", "Sb -1.30 3.47 -1.41", "Sb 3.60 0.17 1.96", "Sb 1.20 -3.34 2.16", "Sb 1.21 -3.34 -2.18", "Sb -2.49 -3.35 0.14", "Sb -3.74 0.08 -1.89", "Sb -0.09 0.20 -4.27", "Sb 3.61 0.17 -2.34", "Sb -0.09 0.19 4.31", "Sb 2.37 3.63 -0.35", "Sb -3.70 0.10 2.35"]}, "in_the_perfect_crystal": {"nearest_atoms": "4 Ga at 2.43–2.44 Å", "ang_off_its_site": 0.0, "host_atoms_that_moved_over_0.3_bonds": 0, "Lowdin_charge_e": -0.05, "moment_added_to_the_cell_muB": 0.0, "relaxation_volume_from_the_cell's_pressure_ang3": -19.8, "atoms": ["P 0.00 0.00 0.00", "Ga 0.00 -2.43 0.00", "Ga 2.30 0.81 0.00", "Ga -1.15 0.81 -1.99", "Ga -1.15 0.81 1.99", "Sb 1.23 -3.48 2.14", "Sb 3.70 0.00 2.14", "Sb -1.23 3.49 2.14", "Sb -2.47 -3.49 0.00", "Sb -3.70 0.00 2.14", "Sb -1.23 3.49 -2.14", "Sb 2.46 3.49 0.00", "Sb -3.70 0.00 -2.14", "Sb 1.23 -3.48 -2.14", "Sb 3.70 0.00 -2.14", "Sb 0.00 0.00 -4.28", "Sb 0.00 0.00 4.28"]}}, "notes_on_the_results": {"doubts": ["Our DFT code warned of gap_may_close in HSE06 and the dielectric-dependent r²SCAN hybrid."]}, "run_times": ["r²SCAN relaxation of the host alone in the dipole's cell, with a search for lower electronic states, in our DFT code (576 atoms): 65 s on one H100.", "a search of a defect's sites and shapes, with the learned potential PET-MAD, 2 runs (576 atoms): 111 to 133 s each on 16 vCPUs (Intel Xeon).", "r²SCAN relaxation of the defect in the dipole's cell, with a search for lower electronic states, in our DFT code, 15 runs (576 atoms): 61 to 84 s each on one H100.", "relaxations with a learned potential, and not DFT, 6 runs (576 atoms): 4 to 11 s each on one shared H100.", "r²SCAN relaxation of the defect in the dipole's cell, with a search for lower electronic states, in our DFT code (576 atoms): 1,482 s on 60 vCPUs (AMD EPYC).", "HSE06 single point of the defect in the dipole's cell, with a search for lower electronic states, in our DFT code, 2 runs (576 atoms): 142 to 151 s each on one H100.", "HSE06 single point of the host alone in the dipole's cell, with a search for lower electronic states, in our DFT code (576 atoms): 136 s on one H100.", "r²SCAN relaxation of carriers that the clean core traps, in the dipole's cell, with a search for lower electronic states, in our DFT code, 2 runs (576 atoms): 65 to 72 s each on one H100.", "HSE06 single point of carriers that the clean core traps, in the dipole's cell, with a search for lower electronic states, in our DFT code (576 atoms): 144 s on one H100.", "dielectric-dependent r²SCAN hybrid single point of the defect in the dipole's cell, with a search for lower electronic states, in our DFT code (576 atoms): 175 s on one H100.", "dielectric-dependent r²SCAN hybrid single point of the host alone in the dipole's cell, with a search for lower electronic states, in our DFT code (576 atoms): 178 s on one H100.", "r²SCAN relaxation of the host alone in the perfect supercell, with a search for lower electronic states, in our DFT code (576 atoms): 57 s on one H100.", "r²SCAN relaxation of the defect in the perfect supercell, with a search for lower electronic states, in our DFT code, 3 runs (576 atoms): 60 to 79 s each on one H100.", "HSE06 single point of the defect in the perfect supercell, with a search for lower electronic states, in our DFT code (576 atoms): 142 s on one H100.", "HSE06 single point of the host alone in the perfect supercell, with a search for lower electronic states, in our DFT code (576 atoms): 136 s on one H100.", "dielectric-dependent r²SCAN hybrid single point of the defect in the perfect supercell, with a search for lower electronic states, in our DFT code (576 atoms): 174 s on one H100.", "dielectric-dependent r²SCAN hybrid single point of the host alone in the perfect supercell, with a search for lower electronic states, in our DFT code (576 atoms): 161 s on one H100."]}